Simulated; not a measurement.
{"formula": "PtTeCl2", "space_group": "P2_1/m", "property": "Bader charges", "method": {"name": "r²SCAN+rVV10, with Bader's analysis of the density", "program": "our DFT code", "known_error": "In our tests on over 100 crystals, our DFT code's and VASP's mean charges of an element differed by 0.01 e in the median, and by about 0.3 e at most, in perchlorates, where our DFT code's match a calculation with all the electrons."}, "notes": ["Sites are numbered by element in the order of the structure's list, and are given only where an element's atoms differ by 0.05 e or more.", "A Bader charge is not an oxidation state: in a salt it's usually smaller, and in an alloy it also counts how the atoms share the space.", "Our own script averages the atoms' charges, and gives any maximum of the density on a bond between two like atoms of a non-metal or metalloid to those atoms.", "The values leave out spin–orbit coupling.", "The remaining notes are on the crystal's structure and ground state.", "In our tests on compounds of Rh, Ir, Pd, Pt or Au with oxygen or a halogen, the gap in r²SCAN+rVV10 was typically 30 to 50% narrower than HSE06's, which may itself be too wide."], "values": {"mean_charges_e": {"Pt": -0.02, "Te": 0.94, "Cl": -0.46}, "charges_of_unlike_sites_e": {"Cl1": -0.51, "Cl2": -0.41}, "mean_basin_volumes_Å3": {"Pt": 21.7, "Te": 23.7, "Cl": 27.8}}, "structure": {"cell": {"a": 7.849, "b": 3.712, "c": 7.481, "beta": 111.94}, "sites": [["Pt", "2e", 0.1627, 0.25, 0.2108], ["Te", "2e", 0.7822, 0.25, 0.9941], ["Cl", "2e", 0.4541, 0.25, 0.7703], ["Cl", "2e", 0.8762, 0.25, 0.5943]], "relaxed_in": "r²SCAN+rVV10", "starting_structure": "a calculated one from the Alexandria database"}, "ground_state": {"method": "r²SCAN+rVV10", "program": "our DFT code", "energy_above_hull_meV_per_atom": 7, "magnetic_order": "none"}, "run_times": {"this_property": ["Our DFT code, r²SCAN+rVV10 single point with Bader charges (8 atoms, 192 k-points): 38 s on 4 vCPUs (Intel Xeon)."]}}